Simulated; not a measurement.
{"formula": "BiSb7", "space_group": "Pm", "property": "electric field gradients and quadrupole couplings", "method": {"name": "r²SCAN+rVV10", "program": "dft", "known_error": "In our tests on 74 crystals, 83 quadrupole couplings of various elements lay typically 10% from the measured ones, and within 25% four times in five, though small ones can be far off."}, "notes": ["The gradients are for atoms at rest. Vzz is the tensor's principal value of largest size. A coupling is the size of eQVzz/h, for the isotope's tabulated quadrupole moment Q (Stone, IAEA, INDC(NDS)-0833, 2021, and for Bi arXiv:2503.19488). A site's number counts its element's sites in the structure's order. The gradients are calculated with harder PAW data than usual, which can change the gradients at elements other than Bi by about a tenth.", "Spin–orbit coupling is left out, which can move the gradients at and beside Bi and Sb. In our tests it moved some heavy elements' by next to nothing, and Bi's in Bi₂Se₃ by over half."], "caution": "Some of these results are doubtful; see the notes after them.", "values": {"sites": {"Bi": {"Vzz_1e21_V_per_m2": 8.05, "asymmetry": 0.72, "Vzz_axis": "at 76° to its shortest bond (to Sb)", "isotope": "209Bi", "quadrupole_coupling_size_MHz": 82.2, "highest_NQR_line_MHz": 13.1}, "Sb1": {"Vzz_1e21_V_per_m2": -6.35, "asymmetry": 0.35, "isotope": "121Sb", "quadrupole_coupling_size_MHz": 83.4, "highest_NQR_line_MHz": 24.5}, "Sb2": {"Vzz_1e21_V_per_m2": -6.77, "asymmetry": 0.08, "isotope": "121Sb", "quadrupole_coupling_size_MHz": 88.9, "highest_NQR_line_MHz": 26.6}, "Sb3": {"Vzz_1e21_V_per_m2": -8.72, "asymmetry": 0.6, "isotope": "121Sb", "quadrupole_coupling_size_MHz": 114, "highest_NQR_line_MHz": 32.3}, "Sb4": {"Vzz_1e21_V_per_m2": -7.15, "asymmetry": 0.09, "isotope": "121Sb", "quadrupole_coupling_size_MHz": 93.9, "highest_NQR_line_MHz": 28.1}, "Sb5": {"Vzz_1e21_V_per_m2": -6.78, "asymmetry": 0.01, "isotope": "121Sb", "quadrupole_coupling_size_MHz": 89.0, "highest_NQR_line_MHz": 26.7}, "Sb6": {"Vzz_1e21_V_per_m2": 5.3, "asymmetry": 0.94, "isotope": "121Sb", "quadrupole_coupling_size_MHz": 69.5, "highest_NQR_line_MHz": 18.6}, "Sb7": {"Vzz_1e21_V_per_m2": -7.52, "asymmetry": 0.13, "isotope": "121Sb", "quadrupole_coupling_size_MHz": 98.7, "highest_NQR_line_MHz": 29.5}}}, "structure": {"cell": {"a": 6.314, "b": 4.352, "c": 9.16, "beta": 93.98}, "sites": [["Bi", "1a", 0, 0, 0], ["Sb", "1a", 0.0042, 0, 0.5031], ["Sb", "1a", 0.468, 0, 0.5347], ["Sb", "1a", 0.4765, 0, 0.0381], ["Sb", "1b", 0.5038, 0.5, 0.7478], ["Sb", "1b", 0.5065, 0.5, 0.2513], ["Sb", "1b", 0.9661, 0.5, 0.7763], ["Sb", "1b", 0.9688, 0.5, 0.2901]], "relaxed_in": "r²SCAN+rVV10", "starting_structure": "a calculated one from the Open Quantum Materials Database"}, "ground_state": {"method": "r²SCAN+rVV10", "program": "dft", "energy_above_hull_meV_per_atom": 6, "magnetic_order": "none"}, "notes_on_the_results": {"notes": ["By Löwdin's projections, Bi's p orbital along the axis of Vzz holds 0.98 electrons, and the two across it 1.02 each on average. These counts move charge from anions to cations, so they compare only between sites with like neighbours, and to about 0.03 electron. In our tests an imbalance of under 0.2 electron followed the gradient poorly.", "At Sb1, Sb2, Sb3, Sb4, Sb5, Sb6 and Sb7, a coarser mesh of k-points may change the gradient by up to a quarter, or by 0.04 × 10²¹ V/m² where it is small.", "Where the asymmetry is near 1, Vzz's sign and axis say little."]}, "run_times": {"this_property": ["r²SCAN+rVV10 single point with electric field gradients, 2 runs (8 atoms, 800 eV cutoff): 1.7 min (800 k-points) and 2.5 min (1,540 k-points) on 16 vCPUs (AMD EPYC).", "r²SCAN+rVV10 single point (8 atoms, 360 k-points): 21 s on 16 vCPUs (AMD EPYC).", "Together these used 73 vCPU-minutes."]}}